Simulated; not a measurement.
{"formula": "Sr2OsN4", "space_group": "P2_1/m", "property": "orbital make-up of the electronic states", "method": {"name": "r²SCAN, with Löwdin's projections of the states", "program": "our DFT code", "known_error": "In our tests on 61 crystals, our DFT code and VASP agreed within 0.05 eV on a centre and 1 point on a share nine times in ten, but another choice of orbitals often changes a share by 10 to 60% of itself, and typically moves a centre by 0.1 eV, or by 0.3 for an early metal's d and 0.7 for a metal's p."}, "notes": ["Our DFT code projects the states on free atoms' orbitals, made orthogonal by Löwdin's method, and our own script averages over energy, so counts and shares are approximate.", "A shell's centre is the mean energy of the middle 80% of its filled states, over all its element's atoms, and its marks are the means around their 10% and 90% points. Its count includes its share of the bonds, so a formally empty shell has one too.", "What a shell has below the lowest energy that is counted, as in the 2s bands of N, O and F, is left out, so its count can be short.", "Energies are from the valence-band top, and states are counted down to −12 eV. A shell may have gaps between its marks, so its centre is a mean and needn't be a level. Weight in a distant band can pull a mark far out, and the centre too.", "The shares of the highest filled and the lowest empty state are means over any states that are degenerate with them. Those within 0.3 eV can differ, since a flatter band nearby can outweigh that state.", "The rest of the states lies in shells that aren't named, such as most elements' outer s, or in no orbital, as between the atoms. Most metals' empty p shells aren't projected on, so their neighbours' counts and shares take in part of that weight.", "The empty d shell of Sr is projected on for the shares, and not for the counts.", "The d shell of Sr is wide enough to take in part of the neighbours' states, so its weight in the filled states can be too high.", "These states are calculated without spin–orbit coupling, which would split Os 5d.", "The remaining notes are on the crystal's structure and ground state.", "The gap in r²SCAN is typically 20 to 30% too narrow, by our tests."], "structure": {"cell": {"a": 5.971, "b": 5.899, "c": 7.244, "beta": 108.7}, "sites": [["Sr", "2e", 0.2013, 0.25, 0.0312], ["Sr", "2e", 0.2917, 0.25, 0.5673], ["Os", "2e", 0.7636, 0.25, 0.2058], ["N", "2e", 0.562, 0.25, 0.3423], ["N", "2e", 0.6033, 0.25, 0.9525], ["N", "4f", 0.0453, 0.51, 0.7367]], "relaxed_in": "r²SCAN", "starting_structure": "a calculated one from the Alexandria database"}, "values": {"filled_shells": {"Os 5d": {"electrons_per_atom": 4.9, "centre_eV": -4.86, "lower_mark_eV": -5.2, "upper_mark_eV": -4.3}, "N 2p": {"electrons_per_atom": 4.2, "centre_eV": -2.01, "lower_mark_eV": -4.9, "upper_mark_eV": -0.3}}, "shares_within_0.3_eV_of_the_valence_band_top_percent": {"N 2p": 94, "Sr 4d": 4, "the rest": 3}, "shares_within_0.3_eV_of_the_conduction_band_bottom_percent": {"N 2p": 37, "Os 5d": 35, "Sr 4d": 21, "the rest": 7}, "shares_of_the_highest_filled_state_percent": {"N 2p": 95, "Sr 4d": 3, "the rest": 2}, "shares_of_the_lowest_empty_state_percent": {"N 2p": 35, "Os 5d": 35, "Sr 4d": 23, "the rest": 6}}, "ground_state": {"method": "r²SCAN", "program": "our DFT code", "energy_above_hull_meV_per_atom": 0, "magnetic_order": "none"}, "run_times": {"this_property": ["Our DFT code, r²SCAN single point with density of states, 2 runs (14 atoms, 100 k-points, 800-point k-mesh for the density of states): 20 to 44 s each on 16 vCPUs.", "Of these, the runs added for the analysis of the shells (methods run: r²SCAN) used 12 vCPU-minutes.", "Of these, the runs added for the analysis of the band edges (methods run: r²SCAN) used 5.3 vCPU-minutes.", "A calculation may also rest on runs that weren't added for it."]}}